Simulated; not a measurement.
{"formula": "Ga4SbAs3", "space_group": "P-43m", "property": "doping limits", "method": {"name": "r²SCAN+rVV10 supercells of the charged native defects, at one k-point, corrected for their size, and set against HSE06's band edges, with the energies of some that come near setting a limit from a larger supercell of 96 atoms", "program": "VASP 6.6.1, with our DFT code for the band edges and the permittivity, and pydefect 0.10.1 for the correction", "known_error": "Where two crystals' limits differed by 0.75 eV or more, the one with the lower value had reached the higher measured carrier density in 26 of 26 p-type pairs, mostly against three oxides, and 36 of 47 n-type ones, and in wide gaps the limits can be too hopeful by 0.7 eV or more."}, "notes": ["A limit is the Fermi level at which the first of these native defects costs nothing, and says nothing of whether a dopant dissolves or is shallow.", "The remaining notes are on the crystal's structure and ground state.", "With spin–orbit coupling a gap in r²SCAN+rVV10 is usually too narrow, so it needn't be nearer the real one than the gap without."], "caution": "Some of these results are doubtful; see the notes after them.", "structure": {"cell": {"a": 5.764}, "sites": [["Ga", "4e", 0.2584, 0.2584, 0.2584], ["Sb", "1a", 0, 0, 0], ["As", "3c", 0, 0.5, 0.5]], "relaxed_in": "r²SCAN+rVV10", "starting_structure": "an ordered model of a disordered alloy, made by putting other elements into a structure from the Materials Project or the Crystallography Open Database and relaxing it with the learned potential PET-OMat"}, "values": {"host_band_gap_eV": 0.83, "p_type_limit_above_valence_band_eV": -0.85, "n_type_limit_below_conduction_band_eV": -0.53, "growth_for_these_limits": "the best for each doping"}, "ground_state": {"method": "r²SCAN+rVV10", "program": "our DFT code", "energy_above_hull_meV_per_atom": 29, "magnetic_order": "none"}, "notes_on_the_results": {"notes": ["The limits are from vacancies of Ga, Sb and As; interstitial Ga, Sb and As; the antisites As on Ga, Sb on Ga, Ga on As and Ga on Sb. Net charges are in brackets, with any spin. With its electrons paired, each is taken at its usual charges, or, if it has none, at growing charges of both signs, up to one that is too great for it, and beyond 4 only as far as its ions' full charges lead. Unpaired electrons are tried where one of those states has a level for them. A listed state needn't be the defect's stable one anywhere in the gap, and at a high charge may include carriers that the host traps beside it. The supercell has 48 atoms, and its images lie 10.0 Å apart. There, at one mean-value k-point, away from Γ, VASP relaxed 111 defect structures with PBEsol, and then, with r²SCAN+rVV10, each defect's best at each charge that it held. A relaxation stops, often at its first step in the second functional, once it is predicted to gain under 4 meV more in the first or 8 meV in the second, and that gain is counted. One that runs out of steps may have up to 50 meV left. The size correction (after Kumagai and Oba) uses a static permittivity of 13.4, from our DFT code's perturbation theory with r²SCAN. That functional gives this crystal a direct gap of only 0.49 eV, so the permittivity is a rough one, from a coarse k-mesh that avoids the points of high symmetry.", "Aligned by the mean electrostatic potential, HSE06's valence-band top lies 0.15 eV below r²SCAN+rVV10's, and its conduction-band bottom 0.24 eV above r²SCAN+rVV10's, whose gap is 0.45 eV with the supercell's settings. These values leave out spin–orbit coupling, which narrows the ground state's gap by 0.14 eV. The chemical potentials are bounded by the crystal's competing phases, calculated in our DFT code with r²SCAN+rVV10 at 0 K. Any lower form of its own formula is ignored. These energies put the crystal 29 meV per atom above its competing phases of other formulas, which is within the functional's error, so it is taken as level with them, which narrows the chemical potentials' range or fixes them.", "With r²SCAN+rVV10, VASP also relaxed the defects that come within 0.2 eV of setting a limit in a larger supercell, of 96 atoms whose images lie 14.1 Å apart, and corrected them likewise. That changed their energies by −0.13 eV for interstitial Ga (3+), −0.04 eV for Sb on Ga (2+), −0.07 eV for the As vacancy (3+), −0.12 eV for the Sb vacancy (3+), −0.19 eV for the Ga vacancy (3−), −0.03 eV for Ga on As (2−) and −0.04 eV for Ga on Sb (2−). The results include those changes, while the structures and the other defects' energies are the first cell's. The first cell alone gave a p-type limit of −0.89 eV and an n-type limit of −0.58 eV. In our tests, doubling the cell once more moved such defects' pinning levels by 0.03 eV on average, either way, and by 0.16 at most.", "p-type limit: −0.85 eV, counted from the valence-band top into the gap, and so inside the band. Only with the Fermi level there would interstitial Ga (3+) and Sb on Ga (2+) cost nothing. This is with chemical potentials, counted from the elements at 0 K, of −0.04 eV for Ga, −0.37 eV for Sb and −0.84 eV for As, in equilibrium with solid GaAs from the Materials Project and solid GaSb from the Materials Project.", "In that growth, with the Fermi level at the valence-band top, the formation energies, in the order in which the donors would pin it, are 2.54 eV for interstitial Ga (3+), 1.70 eV for Sb on Ga (2+), 2.76 eV for the As vacancy (3+), 2.91 eV for the Sb vacancy (3+), 2.20 eV for interstitial Ga (2+, spin 1/2), 2.37 eV for As on Ga (2+), 4.11 eV for interstitial Sb (3+), 2.74 eV for the As vacancy (2+, spin 1/2), 2.87 eV for the Sb vacancy (2+, spin 1/2), 4.32 eV for interstitial As (3+), 1.81 eV for interstitial Ga (+), 3.88 eV for interstitial As (2+, spin 1/2), 3.97 eV for interstitial Sb (2+, spin 1/2), 2.09 eV for the As vacancy (+), 2.10 eV for Sb on Ga (+, spin 1/2), 2.49 eV for the Sb vacancy (+), 2.50 eV for As on Ga (+, spin 1/2), 3.42 eV for interstitial As (+) and 3.69 eV for interstitial Sb (+). Where a defect costs more at a greater charge, by these energies it never takes that charge with the Fermi level in the gap. Interstitial Ga (3+) has 3 As at 2.54 Å, 1 Sb at 2.65 Å and 6 Ga at 2.97 to 3.03 Å.", "n-type limit: −0.53 eV, counted from the conduction-band bottom into the gap, and so inside the band. Only with the Fermi level there would the Ga vacancy (3−), Ga on Sb (2−) and Ga on As (2−) cost nothing. This is with chemical potentials, counted from the elements at 0 K, of −0.30 eV for Ga, −0.11 eV for Sb and −0.58 eV for As, in equilibrium with solid GaAs from the Materials Project and solid GaSb from the Materials Project.", "In that growth, with the Fermi level at the conduction-band bottom, the formation energies, in the order in which the acceptors would pin it, are 1.58 eV for the Ga vacancy (3−), 1.05 eV for Ga on Sb (2−), 1.05 eV for Ga on As (2−), 1.78 eV for the Ga vacancy (2−, spin 1/2), 2.91 eV for the As vacancy (3−), 3.89 eV for the As vacancy (4−, spin 1/2), 4.01 eV for the Sb vacancy (4−, spin 1/2), 3.18 eV for the Sb vacancy (3−), 2.41 eV for the As vacancy (2−, spin 1/2), 1.40 eV for Ga on As (−, spin 1/2), 2.93 eV for the Sb vacancy (2−, spin 1/2), 1.49 eV for Ga on Sb (−, spin 1/2), 5.37 eV for interstitial Sb (3−), 5.44 eV for interstitial As (3−), 1.83 eV for the As vacancy (−), 4.94 eV for interstitial As (2−, spin 1/2), 5.10 eV for interstitial Sb (2−, spin 1/2), 2.56 eV for the Sb vacancy (−), 2.98 eV for interstitial As (−) and 3.60 eV for interstitial Sb (−). Where a defect costs more at a greater charge, by these energies it never takes that charge with the Fermi level in the gap. Around the Ga vacancy (3−), its 3 nearest As (at first 2.47 Å away) move about 0.2 Å inwards, and its nearest Sb (at first 2.58 Å away) moves about 0.5 Å inwards.", "Far inside a band, a charge state that wasn't calculated can form first. So may one that the defect doesn't hold at the band's edge. Such a limit can therefore be too hopeful, by up to about 1 eV.", "The remaining notes are on the crystal's structure and ground state.", "In r²SCAN+rVV10, a gap as narrow as this crystal's is often half the real one, or less."]}, "run_times": {"this_property": ["Our DFT code, r²SCAN single point, 2 runs (8 atoms): 6 s (54 k-points) and 8 s (256 k-points) on 4 vCPUs (AMD EPYC).", "Our DFT code, r²SCAN single point with band energies, 3 runs (8 atoms): from 4 s (5×5×5 k-mesh, bands at 4 k-points) to 14 s (128 k-points, bands at 48 k-points) on 4 vCPUs (AMD EPYC), summing to 25 s.", "Our DFT code, HSE06 single point with band energies (8 atoms, 5×5×5 k-mesh, bands at 1 k-point): 26 s on 16 vCPUs (AMD EPYC).", "Our DFT code, r²SCAN DFPT permittivity and Born charges with their ground state (8 atoms, 54 k-points): 3.7 min on 4 vCPUs (Intel Xeon Platinum 8259CL).", "Our DFT code, r²SCAN DFPT Γ-point phonons with their ground state (8 atoms, 54 k-points): 6.3 min on 4 vCPUs (AMD EPYC 9R45).", "pydefect, finite-size charge corrections, 157 runs: 2 to 3 s each on 4 vCPUs (AMD EPYC), summing to 6.0 min.", "Its runs, timed or not, include those on the perfect crystal, and any on an element, but not those behind its hull of competing phases."]}}